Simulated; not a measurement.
{"formula": "MgZn3Se4", "space_group": "I-42m", "property": "point defect", "of": {"defect": "Al on Zn's site", "site": ["Zn", "2b", 0, 0, 0.5]}, "method": {"name": "HSE06 supercell at one k-point, with the atoms held where r²SCAN left them after a search in PBEsol, and corrected for its size", "program": "VASP 6.6.1, with our DFT code for the band gap and the permittivities, and pydefect 0.10.1 for the correction", "known_error": "Twenty donors' levels were 0.13 eV from measured ones on average, but the eight deeper than 0.1 eV were 0.3 off and the worst 1.2."}, "notes": ["Only the nearest neighbours are listed, so longer bonds may be left out.", "The remaining notes are on the crystal's structure and ground state.", "The gap in r²SCAN is typically 20 to 30% too narrow, by our tests."], "caution": "Some of these results are doubtful; see the notes after them.", "structure": {"cell": {"a": 5.739, "c": 11.464}, "sites": [["Mg", "2a", 0, 0, 0], ["Zn", "2b", 0, 0, 0.5], ["Zn", "4d", 0, 0.5, 0.25], ["Se", "8i", 0.2422, 0.2422, 0.3718]], "relaxed_in": "r²SCAN", "starting_structure": "a calculated one from the Alexandria database"}, "values": {"host_band_gap_eV": 2.68, "stable_charges": [1, 0], "transition_levels": [{"charges": "+1/0", "above_valence_band_eV": 2.65, "below_conduction_band_eV": 0.03, "kind": "shallow donor"}]}, "ground_state": {"method": "r²SCAN", "program": "our DFT code", "energy_above_hull_meV_per_atom": 11, "magnetic_order": "none"}, "notes_on_the_results": {"notes": ["Charges from +1 to −1 were calculated, in a supercell of 48 atoms whose images lie 10.7 Å apart. There, at one mean-value k-point, away from Γ, VASP relaxed ten defect structures with PBEsol, and then, with r²SCAN, the best at each charge that the defect held. A relaxation stops, often at its first step in the second functional, once it is predicted to gain under 4 meV more in the first or 8 meV in the second, and that gain is counted. One that runs out of steps may have up to 50 meV left. The size correction (after Kumagai and Oba) uses a static permittivity of 8.7. Of two sites it is on the one that is lowest at a charge of +1, by 0.04 eV in PBEsol. Its other charges were started only there, and on another site its levels may differ.", "VASP then ran HSE06 on two of the defect's structures and on the perfect cell, with the atoms held. Those are the states that were stable in r²SCAN or might become so, and the hybrid hasn't tested any other charge. The valence-band top is the perfect cell's highest level, moved by r²SCAN's step from its k-point to the true top, and the gap of 2.7 eV is HSE06's by our DFT code.", "As the Fermi level rises through the gap, the defect's charge goes from +1 to 0. (+1/0) is shallow: no deeper state of its electron was found, and a hydrogen-like model with a calculated band mass of 0.16 free-electron masses binds it by roughly 0.029 eV. No negative state was found to be stable in the gap.", "Counting from the valence-band top, the study from r²SCAN's energies, in the same gap, has (+1/0) shallow, about 0.029 eV from the conduction-band bottom by a hydrogen-like model.", "At a charge of +1, it has 4 Se at 2.40 Å, where Zn had 4 Se at 2.45 Å.", "In HSE06 some of the charge is in a band at a charge of 0, so that state is left out.", "These further numbers aren't settled. A state at a charge of 0 isn't counted, since some of the charge is in a band. If it is counted, then by HSE06's own states, at +1 and 0, (+1/0) lies 0.65 eV inside the conduction band. The energy of so spread an electron depends on the cell. At its one k-point, the perfect crystal's lowest empty level lies 1.04 eV above the conduction-band bottom, and the electron gains up to 0.12 eV by exchange with itself.", "A shallow level's depth isn't the hybrid's own, since the model takes its mass and permittivity from the study in r²SCAN. HSE06 often makes so wide a gap too narrow, by a few tenths of an eV or, in the widest, by over 2 eV, so levels may lie further from one edge or both than is given, and one just inside the true gap may be missed."]}, "run_times": {"this_property": ["Our DFT code, r²SCAN single point (8 atoms, 75 k-points): 8 s on 4 vCPUs (Intel Xeon 6975P-C).", "Our DFT code, HSE06 single point with band energies (8 atoms, 75 k-points, bands at 1 k-point): 45 s on 16 vCPUs (Intel Xeon).", "Our DFT code, r²SCAN single point with band energies (8 atoms, 5×5×5 k-mesh, bands at 4 k-points): 6 s on 4 vCPUs (Intel Xeon 6975P-C).", "Our DFT code, r²SCAN DFPT Γ-point phonons, permittivity and Born charges with their ground state (8 atoms, 75 k-points, further k-points of its own for the field's response): 2.3 min on 4 vCPUs (Intel Xeon Platinum 8488C).", "pydefect, finite-size charge corrections, 10 runs: 2 s each on 4 vCPUs, summing to 20 s.", "Its runs, timed or not, include those on the perfect crystal, and the semilocal search for the defect's structures."]}}